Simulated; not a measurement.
{"formula": "Ca4IrGa", "space_group": "C2/c", "property": "surface energy and work function", "of": {"face": "(0 1 0)", "termination": "2 Ca, with Ga at 0.48 Å beneath it as cut"}, "method": {"name": "r²SCAN on a slab", "program": "dft", "known_error": "In our r²SCAN tests, work functions were 0.2 eV too low on average and up to 0.7 (37 faces of 16 crystals), and five elements' mean surface energies within 21% of measurement; compounds' are untested."}, "notes": ["The surface stress is rough: in our test on one face of a metal, it went from 0.8 to 1.9 N/m with the mesh and the thickness.", "The cut breaks 12.0 Ca–Ca (3.66 to 3.82 Å) and 8.0 Ca–Ga (3.20 Å) bonds per nm², for the two new faces together.", "The slab is bare and stoichiometric. A learned potential (PET-OMat) chose its cut and starting positions, from which r²SCAN relaxed it. A reconstruction may have been missed, and no other thickness was tried.", "The values leave out spin–orbit coupling."], "structure": {"cell": {"a": 9.097, "b": 13.551, "c": 6.167, "beta": 116.58}, "sites": [["Ca", "8f", 0.1175, 0.1703, 0.0758], ["Ca", "8f", 0.2108, 0.4349, 0.3094], ["Ir", "4e", 0, 0.002, 0.25], ["Ga", "4e", 0, 0.6347, 0.25]], "relaxed_in": "r²SCAN", "starting_structure": "a calculated one from the Alexandria database", "slab": {"atoms": 24, "thickness_A": 13.6, "surface_cell": {"a": 6.17, "b": 8.4, "gamma": 104.5}}}, "values": {"surface_energy_J_per_m2": 0.58, "work_function_eV": 2.92, "tensile_surface_stress_averaged_over_directions_N_per_m": -0.1, "outer_atoms_move_out_from_slab_middle_A": {"Ca": -0.05}}, "ground_state": {"method": "r²SCAN", "program": "dft", "energy_above_hull_meV_per_atom": 26, "magnetic_order": "none"}, "run_times": {"this_property": ["The learned potential PET-OMat, first guess at the structure, which DFT may not use (12 atoms): 7 s on 4 vCPUs (AMD EPYC).", "The learned potential PET-OMat, screening and relaxations of candidate slabs, 3 runs (at most 112 atoms): from 50 s (1 face) to 5.7 min (16 faces) on 16 vCPUs (AMD EPYC), summing to 7.9 min.", "r²SCAN relaxation in a fixed cell, 3 runs (24 atoms, cell with vacuum): from 38 s (30 k-points, 5 steps) to 80 s (30 k-points, 6 steps) on 16 vCPUs (Intel Xeon), summing to 2.8 min.", "r²SCAN single point, 6 runs: from 47 s (24 atoms, 63 k-points, cell with vacuum) to 2.0 min (12 atoms, 630 k-points) on 16 vCPUs (Intel Xeon), summing to 6.8 min.", "Together these used 4.7 vCPU-hours.", "These runs were for 3 cuts of its faces together."]}}